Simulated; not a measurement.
{"formula": "Ba2BiV3O11", "space_group": "P2_1/c", "property": "effective masses", "method": {"name": "r²SCAN without spin–orbit coupling or phonons, as the bare bands' conductivity masses, averaged over each edge's carriers at 300 K", "program": "The DFT code and BoltzTraP2 26.3.1"}, "notes": ["A carrier's mass is the harmonic mean over directions.", "The distance to the next band is the least at one k-point, among the states within 0.1 eV of the edge.", "Spin–orbit coupling on its heavy atoms can change the masses markedly.", "Values are capped at 50 mₑ. A heavier mass is only rough, and the interpolation's noise can make it far too light.", "Coordinates of k are in the reciprocal axes of the conventional cell.", "The remaining notes are on the crystal's structure and ground state.", "A real form can lie above another if it is made at high pressure or temperature. DFT can also misrank two forms, as r²SCAN puts rutile above anatase, and hcp Co above bcc.", "With spin–orbit coupling a gap in r²SCAN is usually too narrow, so it needn't be nearer the real one than the gap without."], "caution": "Some of these results are doubtful; see the notes after them.", "values": {"electron_mass_mₑ": 6.8, "electron_masses_by_direction_mₑ": {"at 3° from a": 4.9, "along b": 5.0, "at 3° from the normal to the ab plane": 25}, "electron_density_of_states_mass_mₑ": 7.6, "effective_density_of_conduction_states_at_300_K_per_cm3": 5.3e+20, "conduction_bottom_at": "zone-boundary point k = (0, 0.5, 0)", "distance_to_the_next_conduction_band_eV": 0.0, "hole_mass_mₑ": 9.9, "hole_masses_by_direction_mₑ": {"along b": 5.7, "along a": 8.7, "normal to the ab plane": "over 50"}, "hole_density_of_states_mass_mₑ": 9.1, "effective_density_of_valence_states_at_300_K_per_cm3": 6.8e+20, "valence_top_at": "zone-boundary point k = (0.5, 0, 0)", "distance_to_the_next_valence_band_eV": 0.0}, "structure": {"cell": {"a": 5.706, "b": 7.755, "c": 24.716, "beta": 103.13}, "sites": [["Ba", "4e", 0.114, 0.265, 0.3662], ["Ba", "4e", 0.2259, 0.7565, 0.9737], ["Bi", "4e", 0.5073, -0.0016, 0.7455], ["V", "4e", 0.0595, 0.7664, 0.2986], ["V", "4e", 0.3169, 0.016, 0.5913], ["V", "4e", 0.3502, 0.0234, 0.0922], ["O", "4e", 0.1716, 0.5414, 0.8208], ["O", "4e", 0.0485, 0.549, 0.0556], ["O", "4e", 0.0866, 0.5612, 0.5589], ["O", "4e", 0.0712, 0.6315, 0.3513], ["O", "4e", 0.2397, 0.2888, 0.2422], ["O", "4e", 0.2416, 0.699, 0.2538], ["O", "4e", 0.3344, 0.2543, 0.0837], ["O", "4e", 0.3285, 0.557, 0.1572], ["O", "4e", 0.4757, 0.0738, 0.4379], ["O", "4e", 0.4322, 0.5537, 0.6582], ["O", "4e", 0.4484, 0.0469, 0.9422]], "relaxed_in": "r²SCAN", "starting_structure": "a measured one from the Crystallography Open Database"}, "ground_state": {"method": "r²SCAN", "program": "dft", "energy_above_hull_meV_per_atom": 14, "magnetic_order": "none"}, "notes_on_the_results": {"notes": ["Two bands meet at the conduction bottom, to within 5 meV.", "Holes, whose edge lies at the zone-boundary point k = (0.5, 0, 0): 5.70 mₑ along b, 8.66 along a and 95 normal to the ab plane, with a harmonic mean of 9.95. Their density-of-states mass, with all bands and valleys, is 9.05 mₑ. Two bands meet at the edge, to within 5 meV.", "The remaining notes are on the crystal's structure and ground state.", "The crystal's relaxation moved far from the starting structure.", "The crystal lies 14 meV per atom above another structure of this formula, one from the Materials Project in space group P2_1/c too but with its atoms arranged differently.", "The ground state's band edges weren't searched for again with spin–orbit coupling, so its gap with that may be too wide.", "Without spin–orbit coupling, a wide gap in r²SCAN of an oxide of Bi is typically within about 10% of the measured edge of absorption."], "on_the_method": {"known_error": "We have no test on bands as narrow as its electrons' and holes', whose masses depend strongly on the functional, and whose real carriers often hop as small polarons."}}, "run_times": {"this_property": ["r²SCAN single point with band energies, 8 runs (68 atoms, 12 k-points): from 15 s (bands at 2 k-points) to 3.3 min (bands at 160 k-points) on 16 vCPUs (AMD EPYC), summing to 15 min.", "BoltzTraP2, band interpolation and Boltzmann transport (68 atoms, 20 bands, 228 irreducible k-points): 5 s on 4 vCPUs (AMD EPYC).", "Together these used 4.1 vCPU-hours."]}}